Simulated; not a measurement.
{"about": "The threshold displacement energy is the least kinetic energy that one atom of a crystal has to be given for a defect to be left behind. It decides which ions and electrons damage the crystal in plasma etching, ion implantation and electron microscopy, and it depends strongly on the direction of the kick.", "case": "Sb, bonded to 4 Al, in AlSb (zinc blende structure), kicked in one direction (random direction 3, along [0.32 −0.48 1], 26° from pointing at a bonded neighbour)", "series": ["Displacing Sb, bonded to 4 Al, in AlSb (zinc blende structure), as the kick's direction (indexed in cubic axes) changes", "Displacing an atom X, bonded to 4 A, in crystals AX of the zinc blende structure, with the kick's direction fixed (random direction 3, along [0.32 −0.48 1], 26° from pointing at a bonded neighbour), as the crystal changes"], "method": "Born–Oppenheimer molecular dynamics in r²SCAN, in VASP (plane waves to 300 eV, the PAW files Al, Sb, one mean-value k-point, no spin, and Gaussian smearing of 0.1 eV), in a cell of 144 atoms at the lattice constants of r²SCAN. One atom of the relaxed crystal is given the kick, and our own velocity Verlet integrator moves the atoms on VASP's forces. Friction on the half of the atoms that lie farthest from the kick stands in for the rest of the crystal. A trajectory ends once every atom is back on a site of its own element, though not necessarily its first one, or once the damage has stopped changing. What is left is then relaxed, and counts as damage if an atom is still out of place and the cell lies over 0.5 eV above the perfect one. The kick is raised in strides of 20%, or more while no atom gets far, and the first stride that leaves damage is halved. Where an atom first went over 1.8 bonds and came back, at under two thirds of the threshold, the kicks 9.5% on either side are tried too.", "limits": "The nuclei are classical and start at rest, with no thermal or zero-point motion, which would blur the threshold. The electrons stay in their lowest state without spin, so excited states and doping play no part. The cell as a whole is neutral, though a vacancy and an interstitial in it can take opposite charges. Damage counts as lasting if it's still there at the end, however small the barrier to its healing, so much of it may not survive at room temperature. A stronger kick doesn't always leave more damage, and a narrow window of damage can be missed between the kicks that were tried, or below them.", "tests_of_the_method": "The cell's size, the friction and the rules for ending a trajectory were tested without DFT, on 180 thresholds in eight classical models of Si, diamond, SiC, GaN, CdTe, quartz and MgO, against longer runs in cells of about 4,000 atoms with no friction, and with the damage relaxed in both. Of the thresholds for any damage, 60% were the same and 86% within 20%, but 8% differed by over a factor of 1.5, and those for a vacancy and an interstitial did about as well. In the same models a search in steps of 9.5% found a lower window of damage in a tenth of the cases, a median 30% lower. The PAW files' errors at short range are from two free atoms' energy in r²SCAN, in VASP at 400 eV, less that with all electrons, in PySCF. Of 24 relaxed vacancy–interstitial pairs that were drawn at random (in Al2O3, AlN, GaAs, Ge, MgO, Si3N4, SiC, SiGe, SiO2), and run for 0.5 ps at about 250 K, 24 lasted. ", "lab_check": "In tetrahedral semiconductors this method passed its check against measurements. It sets r²SCAN's least threshold for a vacancy and an interstitial, over 10 to 16 directions, against one study's least threshold for each atom, as measured by irradiation with electrons: Si in Si, 10.4 against 12.9 eV (−19%, Loferski and Rappaport, Phys. Rev. 111, 432 (1958)); Ge in Ge, 9.52 against 14.5 eV (−34%, Loferski and Rappaport, Phys. Rev. 111, 432 (1958)); C in diamond, 31.1 against 35 eV (−11%, Phys. Rev. B 14, 3690 (1976)); C in SiC (3C), 18 against 21 eV (−14%, Limoge, C. R. Physique 9, 370 (2008)); As in GaAs, 10.4 against 10 eV (+4%, Barry et al., IEEE Trans. Nucl. Sci. 37, 1726 (1990)); P in InP, 10.4 against 8 eV (+30%, Massarani and Bourgoin, Phys. Rev. B 34, 2470 (1986)); Ga in GaN, 23.7 against 19 eV (+25%, IEEE Trans. Nucl. Sci. (2002)). The median error is 19%, against a pass mark of 25%. Of the 13 pairs whose measured values differ by a factor of 1.5 or more, 11 are in the right order, against a mark of 80%, and the error in their log ratios is 32% of those ratios' size, against a mark of 50%. Our rule for an empty site was changed after InP's first results had been seen. That is 7 of the 14 atoms that were planned, and the rest were left out for their cost and their little use in chips. Indium in InP wasn't among them, as its two measurements disagree (3 to 4 eV, and 6.7), but our 10.4 eV is at least 55% over both, and with 6.7 the pairs' order would just miss its mark. Our damage may be among any element and has to last only a picosecond or less, whereas a measurement is put down to one element, and sees only defects that last far longer.", "crystal_in_r²SCAN": {"name": "AlSb (zinc blende structure)", "axes_in_which_directions_are_indexed_Å": {"a": [6.181, 0.0, 0.0], "b": [0.0, 6.181, 0.0], "c": [0.0, 0.0, 6.181]}, "volume_per_atom_Å³": 29.52, "masses_Da": {"Al": 26.98, "Sb": 121.76}, "shortest_distance_between_the_supercell's_images_Å": 18.0, "the_struck_atom's_bonds_Å": {"Al": [2.68, 2.68, 2.68, 2.68]}, "the_struck_atom's_Bader_charge": -1.7, "mean_Bader_charges": {"Al": 1.7, "Sb": -1.7}}, "direction": {"name": "random direction 3, along [0.32 −0.48 1], 26° from pointing at a bonded neighbour", "unit_vector": [0.275, -0.418, 0.866], "atoms_near_its_line": [{"element": "Al", "ahead_Å": 0.27, "aside_Å": 2.66}, {"element": "Al", "ahead_Å": 2.41, "aside_Å": 1.17}, {"element": "Sb", "ahead_Å": 3.53, "aside_Å": 2.58}, {"element": "Sb", "ahead_Å": 3.97, "aside_Å": 1.83}]}, "threshold_displacement_energy_in_r²SCAN": {"for_any_lasting_damage": {"eV": 13.7, "between_eV": [13.1, 14.3]}, "for_a_vacancy_and_an_interstitial": {"eV": 13.7, "between_eV": [13.1, 14.3]}, "about": "Each is the middle of the two kicks that it lies between. The second needs an empty site: one that is left over when as many sites as possible are each given an atom of their own, within 0.8 of their shortest bond, or 0.65 for an atom of another element that has a nearer site. The second is usually sought up to three times the first, or 153 eV. The first also counts switched bonds and swapped atoms, if they cost over 0.5 eV. Either counts damage among any of the crystal's elements, and not only the struck one."}, "kicks_tried_in_r²SCAN": [{"kick_eV": 6.91, "outcome": "no damage: the crystal healed", "farthest_move_of_the_struck_atom_Å": 1.69, "most_kinetic_energy_of_another_atom_eV": 1.9, "fs": 230, "steps": 58, "drift_in_energy_as_percent_of_the_kick": 0.6}, {"kick_eV": 8.29, "outcome": "no damage: the crystal healed", "farthest_move_of_the_struck_atom_Å": 1.97, "most_kinetic_energy_of_another_atom_eV": 2.2, "fs": 350, "steps": 85, "drift_in_energy_as_percent_of_the_kick": 0.6}, {"kick_eV": 9.95, "outcome": "no damage: the crystal healed", "farthest_move_of_the_struck_atom_Å": 2.39, "most_kinetic_energy_of_another_atom_eV": 2.7, "fs": 415, "steps": 101, "drift_in_energy_as_percent_of_the_kick": 0.2}, {"kick_eV": 11.9, "outcome": "no damage: the crystal healed", "farthest_move_of_the_struck_atom_Å": 3.03, "most_kinetic_energy_of_another_atom_eV": 3.3, "fs": 547, "steps": 131, "drift_in_energy_as_percent_of_the_kick": 0.0}, {"kick_eV": 13.1, "outcome": "no damage: the crystal healed", "farthest_move_of_the_struck_atom_Å": 3.34, "most_kinetic_energy_of_another_atom_eV": 3.6, "fs": 734, "steps": 176, "drift_in_energy_as_percent_of_the_kick": 0.2}, {"kick_eV": 14.3, "outcome": "damage (empty sites: 1 Al; atoms between sites or sharing one: 1 Al)", "farthest_move_of_the_struck_atom_Å": 3.6, "most_kinetic_energy_of_another_atom_eV": 3.9, "stored_energy_eV": 4.64, "fs": 1355, "steps": 299, "drift_in_energy_as_percent_of_the_kick": -0.2}], "course_of_the_weakest_damaging_kick_in_r²SCAN": {"kick_eV": 14.3, "columns": ["fs", "the struck atom's distance from its site, Å", "its kinetic energy, eV", "the cell's potential energy, eV"], "rows": [[7.58, 0.36, 13.61, 0.67], [10.0, 0.47, 13.07, 1.17], [15.01, 0.69, 11.46, 2.44], [23.33, 1.02, 8.38, 3.64], [35.27, 1.41, 5.83, 4.2], [50.4, 1.83, 4.2, 5.9], [76.36, 2.41, 2.58, 8.34], [117.1, 3.08, 1.38, 10.45], [170.67, 3.54, 0.17, 11.52], [258.32, 3.42, 0.35, 10.81], [384.94, 2.48, 1.23, 9.92], [576.07, 0.14, 0.79, 8.19], [863.39, 0.69, 0.42, 8.03], [1291.92, 0.23, 0.12, 6.86]], "highest_potential_energy": {"eV": 11.66, "as_percent_of_the_kick": 82, "fs": 224.2, "the_struck_atom's_distance_from_its_site_Å": 3.56}, "most_kinetic_energy_of_another_atom": {"element": "Al", "eV": 3.93, "fs": 35.3}, "closest_approaches_Å": {"Al–Al": 2.61, "Al–Sb": 2.11, "Sb–Sb": 2.54}, "error_of_the_PAW_files_for_two_free_atoms_that_close_as_percent_of_the_kick": {"Al–Sb": 0.2}}, "what_it_leaves_in_r²SCAN": {"kick_eV": 14.3, "the_struck_atom_ends": "on its own site, 0.3 Å from its start", "empty_sites": [{"element": "Al", "from_the_struck_atom's_site_Å": 2.68}], "atoms_out_of_place": 1, "those_atoms": [{"atom": "another Al (number 56)", "moved_Å": 5.22, "nearest_site": "Sb", "from_that_site_Å": 2.63, "from_the_nearest_empty_site_or_its_periodic_image_Å": 5.22, "neighbours_Å": [["Sb", 2.69], ["Sb", 2.69], ["Sb", 2.7], ["Sb", 2.76]]}], "atoms_that_took_a_like_atom's_site": 0, "stored_energy_eV": 4.64, "stored_as_percent_of_the_kick": 32}, "energies_by_method": {"about": "Single points in VASP, without spin, on the r²SCAN structures from the kick of 14.3 eV, each less the perfect cell's energy in the same method. They show how far the methods agree on the energies behind the threshold, and aren't thresholds themselves.", "potential_energy_of_its_highest_frame": {"r²SCAN": {"eV": 11.66}, "PBEsol": {"eV": 9.65, "percent_over_r²SCAN": -17.2}, "RPBE": {"eV": 10.01, "percent_over_r²SCAN": -14.2}, "HSE06": {"eV": 12.08, "percent_over_r²SCAN": 3.5}, "with_other_settings": {"r²SCAN on four k-points": {"eV": 11.62, "percent_over_r²SCAN": -0.4}}, "the_methods_agree_on_its_sign": true}, "energy_stored_in_the_relaxed_damage": {"r²SCAN": {"eV": 4.64}, "PBEsol": {"eV": 3.81, "percent_over_r²SCAN": -17.8}, "RPBE": {"eV": 3.88, "percent_over_r²SCAN": -16.3}, "HSE06": {"eV": 4.93, "percent_over_r²SCAN": 6.2}, "with_other_settings": {"r²SCAN on four k-points": {"eV": 4.66, "percent_over_r²SCAN": 0.5}}, "the_methods_agree_on_its_sign": true}, "spin": "In r²SCAN, a start from parallel moments on the atoms around the damage finds no lower state with spin."}, "projectiles_from_r²SCAN's_threshold_for_any_damage": {"about": "The least energy with which each could hand a free atom of this element 13.7 eV, in one head-on collision. These aren't a real ion's thresholds: it loses energy on its way in and pushes on several atoms at once, but in a compound can hand on more by way of another element's atom.", "ions_eV": {"H": 421.0, "He": 111.0, "B": 45.7, "F": 29.3, "Ar": 18.4, "As": 14.5, "Xe": 13.7}, "electron_keV": 508.0}, "structures": {"about": "Lengths are in Å, positions are Cartesian, and atoms are counted from 0.", "primitive_cell": {"symbols": ["Al", "Sb"], "cell": [[0.0, 3.0907, 3.0907], [3.0907, 0.0, 3.0907], [3.0907, 3.0907, 0.0]], "positions": [[0.0, 0.0, 0.0], [1.5453, 1.5453, 1.5453]]}, "struck_atom_of_the_primitive_cell": 1, "supercell_in_primitive_vectors": [[-5, 2, 2], [-2, 5, -1], [2, 1, -5]], "struck_atom_of_the_supercell": {"number": 1, "starts_at": [16.999, -10.817, -1.545]}, "supercell_after_the_kick_of_14.3_eV": {"symbols": ["Al", "Sb", "Al", "Sb", "Al", "Sb", "Al", "Sb", "Al", "Sb", "Al", "Sb", "Al", "Sb", "Al", "Sb", "Al", "Sb", "Al", "Sb", "Al", "Sb", "Al", "Sb", "Al", "Sb", "Al", "Sb", "Al", "Sb", "Al", "Sb", "Al", "Sb", "Al", "Sb", "Al", "Sb", "Al", "Sb", "Al", "Sb", "Al", "Sb", "Al", "Sb", "Al", "Sb", "Al", "Sb", "Al", "Sb", "Al", "Sb", "Al", "Sb", "Al", "Sb", "Al", "Sb", "Al", "Sb", "Al", "Sb", "Al", "Sb", "Al", "Sb", "Al", "Sb", "Al", "Sb", "Al", "Sb", "Al", "Sb", "Al", "Sb", "Al", "Sb", "Al", "Sb", "Al", "Sb", "Al", "Sb", "Al", "Sb", "Al", "Sb", "Al", "Sb", "Al", "Sb", "Al", "Sb", "Al", "Sb", "Al", "Sb", "Al", "Sb", "Al", "Sb", "Al", "Sb", "Al", "Sb", "Al", "Sb", "Al", "Sb", "Al", "Sb", "Al", "Sb", "Al", "Sb", "Al", "Sb", "Al", "Sb", "Al", "Sb", "Al", "Sb", "Al", "Sb", "Al", "Sb", "Al", "Sb", "Al", "Sb", "Al", "Sb", "Al", "Sb", "Al", "Sb", "Al", "Sb", "Al", "Sb"], "cell": [[12.3627, -9.272, -9.272], [12.3627, -9.272, 9.272], [-12.3627, -9.272, 9.272]], "positions": [[15.51, -12.28, -3.02], [17.15, -10.98, -1.4], [15.51, -15.36, 0.1], [17.19, -13.69, 1.34], [15.43, -18.53, 3.09], [17.0, -17.01, 4.64], [18.34, -15.37, 3.02], [20.04, -13.85, 4.65], [15.45, -21.63, 6.16], [16.99, -20.1, 7.73], [9.24, -9.35, -6.22], [10.79, -7.69, -4.67], [9.28, -12.38, -3.1], [10.8, -10.82, -1.54], [12.44, -9.33, -3.02], [13.92, -7.71, -1.54], [9.27, -15.45, 0.0], [10.82, -13.9, 1.53], [12.4, -12.36, 0.0], [13.95, -10.83, 1.53], [9.25, -18.57, 3.12], [10.81, -17.0, 4.63], [12.36, -15.45, 3.09], [13.91, -13.9, 4.62], [15.52, -12.47, 3.0], [16.98, -10.8, 4.55], [9.2, -21.74, 6.24], [10.74, -20.06, 7.7], [12.34, -18.54, 6.18], [13.9, -17.0, 7.72], [15.43, -15.45, 6.16], [16.98, -13.92, 7.73], [9.19, -24.66, 9.05], [10.81, -23.14, 10.75], [6.16, -9.28, -3.08], [7.71, -7.74, -1.53], [3.1, -15.45, -0.01], [4.64, -13.91, 1.55], [6.18, -12.36, 0.0], [7.72, -10.82, 1.55], [9.28, -9.27, 0.02], [10.83, -7.73, 1.55], [3.11, -18.52, 3.1], [4.66, -17.01, 4.64], [6.19, -15.45, 3.1], [7.74, -13.91, 4.64], [9.28, -12.36, 3.09], [10.83, -10.81, 4.62], [12.4, -9.29, 3.07], [13.92, -7.73, 4.62], [6.1, -18.62, 6.25], [7.71, -17.04, 7.74], [9.25, -15.48, 6.21], [10.81, -13.91, 7.72], [12.36, -12.37, 6.17], [13.91, -10.83, 7.71], [9.18, -24.65, 12.29], [7.52, -20.27, 10.61], [9.19, -18.61, 9.37], [10.81, -17.0, 10.8], [0.05, -12.24, -0.13], [1.54, -10.81, 1.56], [3.09, -9.26, 0.0], [4.63, -7.72, 1.55], [6.18, -6.17, 0.02], [7.72, -4.63, 1.56], [0.07, -15.4, 3.04], [1.56, -13.89, 4.65], [3.1, -12.35, 3.09], [4.64, -10.8, 4.64], [6.19, -9.25, 3.1], [7.71, -7.7, 4.64], [3.11, -15.46, 6.16], [4.64, -13.91, 7.73], [6.17, -12.37, 6.17], [7.74, -10.82, 7.71], [9.27, -9.26, 6.14], [10.83, -7.74, 7.71], [3.16, -18.63, 9.18], [4.63, -17.04, 10.8], [6.17, -15.49, 9.27], [7.72, -13.92, 10.81], [9.26, -12.38, 9.27], [10.83, -10.83, 10.79], [6.28, -18.6, 12.27], [7.72, -17.0, 13.89], [-0.01, -6.18, 0.0], [1.54, -4.64, 1.55], [3.08, -3.08, 0.01], [4.64, -1.55, 1.55], [-3.16, -12.15, 3.02], [-1.53, -10.8, 4.65], [-0.01, -9.23, 3.09], [1.56, -7.71, 4.63], [3.11, -6.15, 3.11], [4.63, -4.62, 4.68], [-3.14, -15.41, 6.26], [-1.54, -13.88, 7.74], [0.01, -12.34, 6.19], [1.55, -10.8, 7.73], [3.1, -9.24, 6.19], [4.61, -7.64, 7.71], [6.27, -6.08, 6.25], [7.52, -4.42, 7.91], [0.0, -15.46, 9.28], [1.54, -13.91, 10.82], [3.08, -12.37, 9.26], [4.62, -10.82, 10.83], [6.05, -9.33, 9.15], [7.68, -7.74, 10.77], [3.11, -15.48, 12.33], [4.63, -13.92, 13.89], [6.18, -12.38, 12.35], [7.71, -10.83, 13.93], [3.1, -18.55, 15.43], [4.64, -17.0, 16.99], [0.01, -0.01, -0.03], [1.55, 1.53, 1.52], [-3.08, -6.19, 3.09], [-1.53, -4.64, 4.64], [0.0, -3.09, 3.09], [1.55, -1.54, 4.62], [-6.31, -12.23, 6.25], [-4.62, -10.8, 7.73], [-3.09, -9.24, 6.17], [-1.53, -7.71, 7.73], [0.03, -6.16, 6.2], [1.58, -4.62, 7.73], [-3.1, -12.36, 9.3], [-1.55, -10.81, 10.82], [0.0, -9.26, 9.28], [1.55, -7.7, 10.81], [-3.08, -15.46, 12.37], [-1.55, -13.9, 13.91], [-0.01, -12.36, 12.36], [1.53, -10.82, 13.91], [0.0, -15.46, 15.42], [1.55, -13.92, 16.98], [-6.17, -6.19, 6.16], [-4.64, -4.64, 7.73], [-6.19, -9.26, 9.28], [-4.63, -7.73, 10.83], [-6.19, -12.36, 12.4], [-4.65, -10.83, 13.95]]}}, "run_times": ["r²SCAN relaxation of the crystal's own cell in VASP (2 atoms): 74 s on 16 vCPUs (Intel Xeon).", "r²SCAN relaxation in VASP (144 atoms): 1,142 s on 32 vCPUs (AMD EPYC).", "a leg of a r²SCAN trajectory in VASP, 10 runs (144 atoms): 897 to 3,715 s each on 32 vCPUs (AMD EPYC, Intel Xeon).", "r²SCAN relaxation after a trajectory, in VASP (144 atoms): 629 s on 32 vCPUs (AMD EPYC).", "single points in VASP (r²SCAN, PBEsol, RPBE), 3 runs (144 atoms): 152 to 765 s each on 32 vCPUs (AMD EPYC).", "single point in VASP (r²SCAN), 4 runs (144 atoms): 289 to 430 s each on 32 vCPUs (AMD EPYC, Intel Xeon).", "single points in VASP (r²SCAN, HSE06), 3 runs (144 atoms): 1,216 to 3,946 s each on 32 vCPUs (AMD EPYC, Intel Xeon).", "r²SCAN single point in VASP, with Bader's charges by critic2 (144 atoms): 187 s on 32 vCPUs (AMD EPYC)."]}